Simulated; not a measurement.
{"formula": "Mg3Zn2Ga4", "space_group": "C2/m", "property": "relaxed structure and formation energy", "method": {"name": "r²SCAN", "program": "dft", "known_error": "On alloys and other crystals with few anions or none in our tests, it missed measured formation enthalpies by 0.05 eV per atom and volumes by 1.5% on average. Its competing phases and elements may have used any of our builds. Put on one zero, their energies agreed within 0.13 meV per atom in nine of ten, but about one magnetic run in fifty ended in another state."}, "notes": ["The hull is built from a list of measured and predicted phases of these elements, in the same method. Most of those were relaxed by a learned potential and then loosely by DFT, which in a few left the potential's cell as it was.", "The states at the Fermi level are averaged over about 0.1 eV.", "A label such as Mg1 counts that element's sites, in the structure's order.", "The formation energy is relative to hcp Mg, hcp Zn and α-Ga.", "Our list of phases has no other structure of this formula, so none was compared."], "values": {"formation_energy_eV_per_atom": -0.119, "energy_above_hull_meV_per_atom": 35, "cohesive_energy_eV_per_atom": 2.28, "band_gap_eV": 0.0, "states_at_fermi_level_per_eV_per_atom": 0.25, "unenhanced_sommerfeld_coefficient_mJ_per_K2_per_mol_of_atoms": 0.6, "density_g_per_cm3": 4.97, "volume_Å3_per_atom": 17.91, "magnetic_order": "none", "dimensions_of_bonding": 3, "is_polar": false, "nearest_neighbours_Å": {"Zn–Ga": 2.48, "Mg–Ga": 2.85, "Mg–Zn": 2.89}, "neighbours": {"Mg1": "8 Ga (2 at 2.85, 2 at 3.00 and 4 at 3.07 Å), 4 Zn at 2.93 Å and 2 Mg at 3.48 Å", "Mg2": "4 Zn (1 at 2.89, 2 at 2.92 and 1 at 3.18 Å), 7 Ga at 2.89 to 3.08 Å and 2 Mg at 3.34 and 3.48 Å", "Zn": "3 Ga (2 at 2.48 and 1 at 2.49 Å) and 6 Mg at 2.89 to 3.18 Å", "Ga1": "2 Zn at 2.48 Å, 2 Ga at 2.57 and 2.72 Å and 6 Mg at 2.89 to 3.06 Å", "Ga2": "1 Zn at 2.49 Å, 3 Ga (2 at 2.61 and 1 at 2.72 Å) and 5 Mg (1 at 2.85, 2 at 3.07 and 2 at 3.08 Å)"}, "lowest_mixture_of_other_formulas": [{"formula": "MgGa2", "space_group": "P6_3/mmc", "share_of_atoms": 0.667, "formation_energy_eV_per_atom": -0.149, "structure_is_from": "the Materials Project"}, {"formula": "MgZn2", "space_group": "P6_3/mmc", "share_of_atoms": 0.333, "formation_energy_eV_per_atom": -0.165, "structure_is_from": "the Materials Project"}], "energy_above_that_mixture_meV_per_atom": 35}, "structure": {"cell": {"a": 9.775, "b": 4.198, "c": 8.541, "beta": 113.14}, "sites": [["Mg", "2a", 0, 0, 0], ["Mg", "4i", 0.3191, 0, 0.3742], ["Zn", "4i", 0.4068, 0, 0.7389], ["Ga", "4i", 0.0163, 0, 0.3577], ["Ga", "4i", 0.2518, 0, 0.9104]], "relaxed_in": "r²SCAN", "before_relaxation": {"source": "a calculated one from the Alexandria database", "space_group": "C2/m", "cell": {"a": 9.898, "b": 4.488, "c": 8.337, "beta": 116.91}, "sites": [["Mg", "2a", 0, 0, 0], ["Mg", "4i", 0.3313, 0, 0.3414], ["Zn", "4i", 0.3912, 0, 0.7219], ["Ga", "4i", 0.0443, 0, 0.375], ["Ga", "4i", 0.2639, 0, 0.9288]]}}, "notes_on_the_results": {"notes": ["DFT reaches this structure both by itself and after a learned potential has taken the relaxation's first steps. No distortion of lower symmetry was looked for, except any that an order of spins or orbitals brings, so the crystal may be unstable against one.", "The relaxed crystal is itself among the listed phases, one from Alexandria.", "No moments survive from a start with parallel spins."]}, "run_times": {"relaxation_and_ground_state": ["The learned potential PET-MAD, first guess at the structure, which DFT may not use (9 atoms): 10 s on 4 vCPUs (Intel Xeon).", "r²SCAN single point, 3 runs (9 atoms): from 10 s (240 k-points, light settings) to 14 s (60 k-points, spin-polarised) on 4 vCPUs (AMD EPYC), summing to 38 s.", "r²SCAN single point, 2 runs (9 atoms): 7 s (240 k-points, spin-polarised, light settings) and 8 s (576 k-points) on 16 vCPUs (AMD EPYC).", "r²SCAN relaxation, 4 runs (9 atoms): from 7 s (98 k-points, 3 steps) to 18 s (576 k-points, 6 steps) on 16 vCPUs (AMD EPYC), summing to 49 s.", "r²SCAN single point with band energies (9 atoms, 288 k-points, bands at 432 k-points): 13 s on 16 vCPUs (AMD EPYC).", "Together these used 24 vCPU-minutes."]}}